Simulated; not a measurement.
{"formula": "SrCaAgBi", "space_group": "F-43m", "property": "infrared spectrum", "method": {"name": "r²SCAN+rVV10, from the harmonic vibrations at Γ and the Born charges, with the response to a field in r²SCAN", "program": "dft", "known_error": "In our tests of r²SCAN on 200 measured infrared and Raman lines of 41 crystals, half of the frequencies were within 1.6% and nine in ten within 7%, soft ones worst, but no intensity was compared with a measurement."}, "notes": ["By symmetry, the optical modes are 3T2, seen in both Raman and infrared spectra.", "Only a few kinds of bond are examined in naming a mode's motion, so it may also stretch others.", "The lines are at their harmonic, transverse frequencies. Stability away from Γ wasn't calculated. Intensities are areas, averaged over directions and for a mole of the formula as it's written. A relative one has the largest as 100. Only the main shares of the kinetic energy are given.", "The remaining notes are on the crystal's structure and ground state.", "The ground state's two gaps alone don't show whether spin–orbit coupling has inverted the bands."], "caution": "Some of these results are doubtful; see the notes after them.", "values": {"infrared_active_lines": 3, "strongest_line_cm-1": null}, "structure": {"cell": {"a": 7.789}, "sites": [["Sr", "4a", 0, 0, 0], ["Ca", "4b", 0.5, 0.5, 0.5], ["Ag", "4c", 0.25, 0.25, 0.25], ["Bi", "4d", 0.75, 0.75, 0.75]], "relaxed_in": "r²SCAN+rVV10", "starting_structure": "a calculated one from the Alexandria database"}, "ground_state": {"method": "r²SCAN+rVV10", "program": "dft", "energy_above_hull_meV_per_atom": 102, "magnetic_order": "none"}, "notes_on_the_results": {"notes": ["In r²SCAN+rVV10 the gap is only 0.09 eV, under our limit of 0.1 eV, below which the response to a field may not be converged. So the spectrum's numbers are only as calculated, and none but the number of lines counts as a value.", "The Born charges, as means over directions and each element's atoms, are 3.29 for Sr, 2.95 for Ca, −0.29 for Ag and −5.94 for Bi. A flat surface's strongest phonon polariton, at which the permittivity is −1, lies at 123 cm⁻¹.", "Spin–orbit coupling may invert the bands, and these values, which leave it out, could then be far off.", "The remaining notes are on the crystal's structure and ground state.", "In r²SCAN+rVV10, a gap as narrow as this crystal's is often half the real one, or less."]}, "run_times": {"this_property": ["r²SCAN+rVV10 finite-difference Γ-point phonons with their ground state (4 atoms, 7×7×7 k-mesh): 43 s on 16 vCPUs (Intel Xeon).", "r²SCAN DFPT permittivity and Born charges with their ground state (4 atoms, 7×7×7 k-mesh, 11×11×11 k-mesh for the density and further k-points of its own for the field's response): 11 min on 4 vCPUs (Intel Xeon).", "Together these used 55 vCPU-minutes."]}}